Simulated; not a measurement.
{"formula": "Hf3SiO8", "space_group": "I-42m", "property": "core-level binding energy in X-ray photoemission", "of": {"line": "Si 2p3/2"}, "method": {"name": "HSE06 without the valence electrons' spin–orbit coupling, with a core electron taken out of one atom in a supercell of 96 atoms, and the valence electrons relaxed (ΔSCF)", "program": "dft", "known_error": "In our tests without moments, this calculation in HSE06 missed 25 measured lines of B to Ti by 0.45 eV on average, mostly on the low side."}, "notes": ["The hole leaves the supercell charged. The DFT code adds 0.47 eV for its periodic images, with the electrons' permittivity of 4.2 to 4.4 that it gives in r²SCAN.", "Counted from the valence band's top, an energy tells as much of that top as of the atom's charge, and a spectrum that is counted from the Fermi level would lie higher.", "The energies are the calculation's own, with no measured line to set their scale. In the supercell, the DFT code's search for a lower state of the electrons was off. Satellites, vibrations and surfaces are left out.", "The remaining notes are on the crystal's structure and ground state.", "The gap in r²SCAN is typically 20 to 30% too narrow, by our tests."], "structure": {"cell": {"a": 4.934, "c": 10.405}, "sites": [["Hf", "2a", 0, 0, 0], ["Hf", "4d", 0, 0.5, 0.25], ["Si", "2b", 0, 0, 0.5], ["O", "8i", 0.19, 0.19, 0.1614], ["O", "8i", 0.2026, 0.2026, 0.4162]], "relaxed_in": "r²SCAN", "starting_structure": "an ordered model of a disordered alloy, made by putting other elements into a structure from the Materials Project or the Crystallography Open Database and relaxing it with the learned potential PET-OMat"}, "values": {"binding_energy_from_the_valence_band_top_eV": 98.66, "counted_from": "the valence band's top"}, "ground_state": {"method": "r²SCAN", "program": "dft", "energy_above_hull_meV_per_atom": 58, "magnetic_order": "none"}, "notes_on_the_results": {"notes": ["The same calculation in plain r²SCAN gives 101.14 eV. Part of that difference is the core's own, and alike in all of the element's crystals."]}, "run_times": {"this_property": ["HSE06 single point (12 atoms, 72 k-points): 19 s on 16 vCPUs (AMD EPYC).", "r²SCAN DFPT permittivity and Born charges with their ground state (12 atoms, 75 k-points, further k-points of its own for the field's response): 19 s on 4 vCPUs (AMD EPYC).", "pydefect, image-charge correction: 2 s on 4 vCPUs (AMD EPYC).", "HSE06 ΔSCF core-level binding energy from a ground state and a spin-polarised core-hole run (96 atoms, 9 k-points): 26 min on 32 vCPUs (AMD EPYC).", "r²SCAN single point (12 atoms, 72 k-points): 8 s on 4 vCPUs (AMD EPYC).", "r²SCAN ΔSCF core-level binding energy from a ground state and a spin-polarised core-hole run (96 atoms, 9 k-points): 2.8 min on 16 vCPUs (AMD EPYC).", "Together these used 15 vCPU-hours."]}}